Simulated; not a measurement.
{"formula": "Sr5Bi2O2", "space_group": "P4/mmm", "property": "infrared spectrum", "method": {"name": "r²SCAN+rVV10, from the harmonic vibrations at Γ and the Born charges, with the response to a field in r²SCAN", "program": "dft", "known_error": "In our tests of r²SCAN on 200 measured infrared and Raman lines of 41 crystals, half of the frequencies were within 1.6% and nine in ten within 7%, soft ones worst, but no intensity was compared with a measurement."}, "notes": ["By symmetry, the optical modes are 2A1g + B1g + 3Eg, seen in Raman spectra alone; 4A2u + 5Eu, seen in infrared spectra alone; and B2u, seen in neither.", "Only a few kinds of bond are examined in naming a mode's motion, so it may also stretch others.", "The lines are at their harmonic, transverse frequencies. Stability away from Γ wasn't calculated. Intensities are areas, averaged over directions and for a mole of the formula as it's written. A relative one has the largest as 100, and is null where symmetry forbids the line. Brackets give the direction of the field that is absorbed. Only the main shares of the kinetic energy are given.", "The remaining notes are on the crystal's structure and ground state.", "The ground state's two gaps alone don't show whether spin–orbit coupling has inverted the bands.", "Without spin–orbit coupling, the gap in r²SCAN+rVV10 of a compound of Pb, Bi or Po can be far wider than the real one, as it is in PbTe and Bi₂Te₃.", "With spin–orbit coupling a gap in r²SCAN+rVV10 is usually too narrow, unless the bands are inverted, so it needn't be nearer the real one than the gap without."], "caution": "Some of these results are doubtful; see the notes after them.", "structure": {"cell": {"a": 5.063, "c": 10.015}, "sites": [["Sr", "1a", 0, 0, 0], ["Sr", "4i", 0, 0.5, 0.2794], ["Bi", "1c", 0.5, 0.5, 0], ["Bi", "1d", 0.5, 0.5, 0.5], ["O", "2g", 0, 0, 0.2404]], "relaxed_in": "r²SCAN+rVV10", "starting_structure": "a calculated one from the Alexandria database"}, "values": {"infrared_active_lines": 9, "strongest_line_cm-1": 213, "its_intensity_km_per_mol": 2789, "total_intensity_km_per_mol": 4378, "highest_polar_longitudinal_frequency_cm-1": 364, "lines": [{"frequency_cm-1": 55, "symmetry": "Eu (⊥ c)", "relative_intensity": 1, "raman_active": false, "kinetic_energy": "Bi 83%, Sr 17%"}, {"frequency_cm-1": 67, "symmetry": "A2u (∥ c)", "relative_intensity": 3, "raman_active": false, "kinetic_energy": "Bi 81%, Sr 18%"}, {"frequency_cm-1": 72, "symmetry": "Eg", "relative_intensity": null, "raman_active": true, "kinetic_energy": "Sr 97%"}, {"frequency_cm-1": 75, "symmetry": "B2u", "relative_intensity": null, "raman_active": false, "kinetic_energy": "Sr 100%"}, {"frequency_cm-1": 86, "symmetry": "Eu (⊥ c)", "relative_intensity": 13, "raman_active": false, "kinetic_energy": "Sr 52%, Bi 47%"}, {"frequency_cm-1": 90, "symmetry": "B1g", "relative_intensity": null, "raman_active": true, "kinetic_energy": "Sr 100%"}, {"frequency_cm-1": 105, "symmetry": "Eu (⊥ c)", "relative_intensity": 0, "raman_active": false, "kinetic_energy": "Sr 81%, Bi 19%"}, {"frequency_cm-1": 110, "symmetry": "A2u (∥ c)", "relative_intensity": 4, "raman_active": false, "kinetic_energy": "Bi 69%, Sr 29%"}, {"frequency_cm-1": 134, "symmetry": "A1g", "relative_intensity": null, "raman_active": true, "kinetic_energy": "Sr 96%"}, {"frequency_cm-1": 149, "symmetry": "Eg", "relative_intensity": null, "raman_active": true, "kinetic_energy": "Sr 100%"}, {"frequency_cm-1": 154, "symmetry": "Eu (⊥ c)", "relative_intensity": 0, "raman_active": false, "kinetic_energy": "Sr 96%"}, {"frequency_cm-1": 171, "symmetry": "A2u (∥ c)", "relative_intensity": 5, "raman_active": false, "kinetic_energy": "Sr 90%"}, {"frequency_cm-1": 213, "symmetry": "Eu (⊥ c)", "relative_intensity": 100, "raman_active": false, "kinetic_energy": "O 95%", "motion": "stretches Sr–O"}, {"frequency_cm-1": 223, "symmetry": "Eg", "relative_intensity": null, "raman_active": true, "kinetic_energy": "O 97%", "motion": "stretches Sr–O"}, {"frequency_cm-1": 333, "symmetry": "A2u (∥ c)", "relative_intensity": 30, "raman_active": false, "kinetic_energy": "O 86%", "motion": "stretches Sr–O"}, {"frequency_cm-1": 398, "symmetry": "A1g", "relative_intensity": null, "raman_active": true, "kinetic_energy": "O 96%", "motion": "stretches Sr–O"}]}, "ground_state": {"method": "r²SCAN+rVV10", "program": "dft", "energy_above_hull_meV_per_atom": 61, "magnetic_order": "none"}, "notes_on_the_results": {"notes": ["The Born charges, as means over directions and each element's atoms, are 2.35 for Sr, −2.92 for Bi and −2.94 for O. A line's dipole needn't follow from the mean Born charges, since their principal values run from −3.72 to −2.30 for Bi.", "Spin–orbit coupling more than halves the gap in r²SCAN+rVV10, so these values, which leave it out, may be far off."]}, "run_times": {"this_property": ["r²SCAN+rVV10 finite-difference Γ-point phonons with their ground state (9 atoms, 100 k-points): 49 s on 16 vCPUs (AMD EPYC).", "r²SCAN DFPT permittivity and Born charges with their ground state (9 atoms, 100 k-points, 405-point k-mesh for the density and further k-points of its own for the field's response): 69 s on 16 vCPUs (AMD EPYC).", "Together these used 31 vCPU-minutes."]}}